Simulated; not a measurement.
{"material": "amorphous Si₄₈Ge₂₀Al₁₇Ca₁₅ oxide", "family": "silicate glasses and oxynitrides", "design": {"base": "Si", "second": "Al", "second_percent": 17, "third": "Ca", "third_percent": 15, "fourth": "Ge", "fourth_percent": 20, "nitrogen": 0}, "nominal_atomic_percent": {"Al": 6.15, "Ca": 5.42, "Ge": 7.23, "O": 63.83, "Si": 17.36}, "method": "One cell of this glass, which learned potentials quenched from the melt and DFT then relaxed. One cell's values scatter about the glass's. Springs kept the hot anions from pairing. So fast a quench leaves more disorder than a real glass has, and the composition may really crystallise or unmix. VASP then calculated the cells in r²SCAN+rVV10 at one k-point, without spin. A cell counts as relaxed if no force is over 0.15 eV/Å. A learned potential proposes how the ions follow a strain or a field, and directions in which it slides are pinned. That can leave one cell's modulus a fifth too high. The moduli are Voigt's averages, an upper bound. Neighbours are counted within 1.32 times the cation's usual distance to its three nearest anions, and their means are over the cations. The mean bond length averages each kind of bond's median. The formation energy is from the elements' crystals and molecules, whose runs had their own cutoff and k-meshes, with no correction. The electrons' responses are plain r²SCAN's. The spectrum is of independent electrons on a finer mesh, with the empty bands raised by HSE06's shift. Tauc's line is fitted where α is 30,000 to 200,000 per cm, and no gap is given where it ends well below the cells' lowest transitions. The index is at 633 nm, from ε∞ in a finite field, with that spectrum's dispersion.", "check_against_measurements": {"summary": "Against measurements on dense films and bulk glasses of oxides and oxynitrides, this method's mean error, and its root-mean-square error in a change, were: density 1% low and 5% (45 cases); Young's modulus 18% low and 21% (29 cases); index 1% high and 3% (34 cases); dielectric constant κ 3% low and 37% (76 cases); Tauc gap 13% low and 23% (31 cases, and 1 with no value). Over amorphous materials of all sorts, they were 1% high and 2% for 50 bond lengths, and 1% high and 13% for 53 coordination numbers. No formation energy or thermal conductivity was compared.", "properties": {"density": {"bar": "met", "least_change_taken_as_resolved": "12%"}, "Young's modulus": {"bar": "missed, with an error in a change of 21% (23% among films), against a bar of 11% and 64% for predicting no change", "least_change_taken_as_resolved": "26%"}, "refractive index": {"bar": "missed, with an error in a change of 4.1% among films, against a bar of 3.5% and 19% for predicting no change", "least_change_taken_as_resolved": "7%"}, "dielectric constant κ": {"bar": "missed, with an error in a change of 37% (45% among films), against a bar of 15% and 90% for predicting no change", "least_change_taken_as_resolved": "45%"}, "Tauc gap": {"bar": "missed, with an error in a change of 23%, against a bar of 9% and 39% for predicting no change", "least_change_taken_as_resolved": "26%"}, "mean bond length": {"bar": "missed, with an error in a change of 2.7% among films, against a bar of 2% and 22% for predicting no change", "least_change_taken_as_resolved": "4%"}, "mean coordination number": {"bar": "missed, with an error in a change of 13% (15% among films), against a bar of 10% and 69% for predicting no change", "least_change_taken_as_resolved": "17%"}}}, "atoms_in_the_cell": {"Al": 6, "Ca": 5, "Ge": 8, "O": 64, "Si": 17}, "density_g_per_cm3": 2.802, "youngs_modulus_gpa": 57.806, "mean_coordination": 4.333, "mean_bond_length_angstrom": 1.835, "formation_energy_ev_per_atom": -2.774, "bulk_modulus_gpa": 41.412, "shear_modulus_gpa": 22.806, "failures": [], "structure_from_the_learned_potential": {"cubic_cell_side_angstrom": 11.334, "positions_angstrom": {"Al": [[9.438, 6.579, 1.28], [10.72, 2.068, 0.406], [10.281, 6.89, 6.374], [9.614, 0.027, 10.04], [6.026, 1.396, 2.541], [9.643, 3.015, 5.11]], "Ca": [[8.16, 0.61, 7.122], [2.784, 9.442, 7.027], [1.865, 0.472, 9.44], [5.372, 3.505, 8.73], [8.264, 8.738, 3.829]], "Ge": [[3.789, 6.789, 8.457], [8.649, 2.978, 9.929], [9.642, 0.018, 4.273], [1.104, 10.36, 3.695], [7.806, 4.639, 3.028], [1.612, 3.257, 5.054], [2.715, 10.33, 0.903], [3.678, 0.623, 4.832]], "O": [[7.271, 5.402, 6.766], [9.725, 10.368, 8.589], [11.331, 2.907, 5.403], [7.17, 0.22, 2.175], [4.712, 11.163, 5.991], [8.794, 3.117, 6.653], [5.404, 1.939, 0.896], [8.65, 1.359, 9.272], [0.99, 10.329, 7.968], [4.683, 1.105, 3.53], [2.718, 1.921, 5.479], [10.89, 5.908, 0.707], [6.497, 6.673, 10.861], [10.091, 3.365, 10.719], [8.689, 7.349, 5.634], [3.211, 2.763, 1.514], [2.171, 4.555, 6.089], [4.276, 5.254, 7.512], [0.637, 2.612, 1.427], [6.561, 5.713, 3.631], [7.342, 7.887, 7.836], [1.132, 6.821, 2.657], [9.839, 5.503, 7.337], [8.715, 10.73, 0.075], [3.026, 7.121, 6.687], [8.81, 10.324, 5.379], [11.138, 0.769, 10.58], [1.655, 7.378, 0.196], [1.975, 4.928, 1.067], [6.293, 10.367, 7.87], [2.62, 10.529, 4.594], [3.213, 0.51, 0.205], [8.224, 5.312, 1.521], [10.85, 8.273, 7.208], [4.219, 5.653, 4.795], [9.396, 10.519, 2.696], [5.306, 4.632, 0.678], [9.03, 4.316, 4.131], [8.89, 1.54, 4.567], [6.806, 3.165, 2.399], [8.738, 7.815, 0.285], [0.06, 0.269, 4.296], [5.886, 1.576, 7.666], [9.375, 1.541, 1.412], [7.172, 3.121, 10.904], [1.378, 10.517, 1.974], [7.956, 4.155, 8.823], [0.36, 8.864, 4.113], [2.335, 7.659, 9.005], [4.065, 9.613, 1.707], [4.951, 7.814, 3.378], [3.744, 11.185, 8.346], [4.82, 8.242, 8.395], [4.223, 5.801, 9.915], [6.487, 8.556, 1.39], [3.846, 2.585, 10.132], [6.091, 7.428, 5.573], [6.779, 9.088, 10.103], [4.336, 7.08, 0.935], [11.25, 6.484, 4.999], [9.86, 7.364, 2.859], [0.026, 8.668, 9.763], [1.884, 3.832, 3.453], [2.241, 9.702, 10.684]], "Si": [[1.506, 8.288, 10.239], [7.377, 7.0, 6.485], [5.433, 6.6, 4.335], [11.02, 9.411, 8.302], [1.84, 3.527, 1.871], [6.311, 8.889, 8.571], [7.223, 8.081, 11.3], [5.095, 0.19, 7.578], [3.36, 5.614, 6.167], [6.282, 3.38, 0.826], [11.306, 7.329, 3.657], [5.068, 6.057, 11.256], [3.833, 2.006, 0.258], [1.038, 6.23, 1.143], [8.565, 4.55, 7.357], [4.945, 8.271, 1.835], [8.658, 0.107, 1.506]]}}, "structure_relaxed_by_dft": {"cubic_cell_side_angstrom": 11.316, "positions_angstrom": {"Al": [[9.435, 6.547, 1.271], [10.71, 2.075, 0.396], [10.27, 6.863, 6.364], [9.602, 0.025, 10.019], [6.038, 1.389, 2.544], [9.619, 3.015, 5.1]], "Ca": [[8.147, 0.59, 7.132], [2.782, 9.42, 7.002], [1.871, 0.487, 9.408], [5.369, 3.499, 8.713], [8.256, 8.71, 3.827]], "Ge": [[3.776, 6.782, 8.441], [8.62, 2.98, 9.925], [9.625, 0.027, 4.259], [1.083, 10.333, 3.68], [7.792, 4.647, 3.027], [1.602, 3.246, 5.049], [2.698, 10.317, 0.888], [3.675, 0.603, 4.817]], "O": [[7.253, 5.383, 6.735], [9.702, 10.369, 8.552], [11.301, 2.912, 5.433], [7.173, 0.206, 2.164], [4.696, 11.113, 5.986], [8.764, 3.089, 6.641], [5.401, 1.927, 0.908], [8.622, 1.357, 9.274], [0.992, 10.31, 7.95], [4.699, 1.101, 3.533], [2.698, 1.896, 5.458], [10.899, 5.885, 0.715], [6.476, 6.658, 10.855], [10.063, 3.385, 10.712], [8.684, 7.336, 5.626], [3.216, 2.753, 1.532], [2.187, 4.525, 6.094], [4.29, 5.247, 7.5], [0.641, 2.636, 1.407], [6.576, 5.787, 3.579], [7.34, 7.855, 7.84], [1.15, 6.833, 2.657], [9.815, 5.48, 7.325], [8.722, 10.686, 0.069], [3.032, 7.107, 6.661], [8.776, 10.323, 5.366], [11.12, 0.779, 10.55], [1.653, 7.396, 0.197], [2.017, 4.94, 1.071], [6.295, 10.342, 7.859], [2.617, 10.489, 4.556], [3.186, 0.522, 0.201], [8.234, 5.267, 1.5], [10.822, 8.252, 7.195], [4.237, 5.622, 4.782], [9.405, 10.49, 2.684], [5.283, 4.629, 0.696], [9.001, 4.339, 4.156], [8.874, 1.561, 4.499], [6.787, 3.168, 2.417], [8.731, 7.784, 0.289], [0.064, 0.28, 4.295], [5.875, 1.567, 7.648], [9.368, 1.532, 1.392], [7.138, 3.119, 10.887], [1.346, 10.485, 1.953], [7.923, 4.144, 8.805], [0.312, 8.852, 4.112], [2.312, 7.649, 8.973], [4.064, 9.625, 1.693], [4.905, 7.834, 3.396], [3.742, 11.152, 8.344], [4.816, 8.231, 8.395], [4.193, 5.802, 9.909], [6.482, 8.534, 1.409], [3.863, 2.592, 10.124], [6.082, 7.429, 5.571], [6.773, 9.075, 10.101], [4.318, 7.081, 0.949], [11.256, 6.455, 5.0], [9.839, 7.314, 2.861], [0.004, 8.664, 9.746], [1.859, 3.842, 3.451], [2.236, 9.699, 10.641]], "Si": [[1.492, 8.287, 10.209], [7.369, 6.987, 6.476], [5.42, 6.612, 4.327], [10.996, 9.401, 8.278], [1.851, 3.537, 1.868], [6.31, 8.868, 8.568], [7.214, 8.061, 11.295], [5.089, 0.174, 7.568], [3.369, 5.594, 6.154], [6.261, 3.379, 0.839], [11.289, 7.302, 3.657], [5.04, 6.05, 11.249], [3.834, 2.003, 0.266], [1.064, 6.234, 1.144], [8.537, 4.528, 7.34], [4.929, 8.275, 1.846], [8.659, 0.092, 1.495]]}}, "run_times": ["melt and quench on the learned potential PET-MAD-S 1.6 (with VASP's single points, to correct its pressure), 6 runs (97 to 100 atoms): 4,490 to 6,568 s each on 4 vCPUs (AMD EPYC, Intel Xeon).", "r²SCAN+rVV10 relaxation in VASP, 6 runs (97 to 100 atoms): 379 to 1,520 s each on 16 vCPUs (AMD EPYC, Intel Xeon).", "r²SCAN response to a field in VASP, 4 runs (97 to 99 atoms): 1,284 to 2,592 s each on 16 vCPUs (AMD EPYC, Intel Xeon).", "r²SCAN response to a field in VASP (again, by damped steps, as the Born charges had missed their sum rule), 2 runs (97 atoms): 1,370 to 2,279 s each on 16 vCPUs (AMD EPYC, Intel Xeon).", "r²SCAN+rVV10 force constants in VASP, 4 runs (97 to 99 atoms): 1,025 to 1,578 s each on 16 vCPUs (AMD EPYC, Intel Xeon).", "r²SCAN+rVV10 elastic constants in VASP, 6 runs (97 to 100 atoms): 1,609 to 2,922 s each on 16 vCPUs (AMD EPYC, Intel Xeon).", "HSE06 levels in VASP, 4 runs (97 to 99 atoms): 178 to 312 s each on 16 vCPUs (AMD EPYC, Intel Xeon).", "r²SCAN optical spectrum in VASP, 4 runs (97 to 99 atoms): 532 to 893 s each on 16 vCPUs (AMD EPYC)."]}